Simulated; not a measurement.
{"formula": "LaMgFe2Al7", "space_group": "Pbam", "property": "orbital make-up of the electronic states", "method": {"name": "r²SCAN, with Löwdin's projections of the states", "program": "our DFT code", "known_error": "In our tests on 61 crystals, our DFT code and VASP agreed within 0.05 eV on a centre and 1 point on a share nine times in ten, but another choice of orbitals often changes a share by 10 to 60% of itself, and typically moves a centre by 0.1 eV, or by 0.3 for an early metal's d and 0.7 for a metal's p."}, "notes": ["Our DFT code projects the states on free atoms' orbitals, made orthogonal by Löwdin's method, and our own script averages over energy, so counts and shares are approximate.", "A shell's centre is the mean energy of the middle 80% of its filled states, over all its element's atoms, and its marks are the means around their 10% and 90% points. Its count includes its share of the bonds, so a formally empty shell has one too.", "Energies are from the Fermi level, and states are counted down to −12 eV, or −17 for La 5d and Al 3p. A shell may have gaps between its marks, so its centre is a mean and needn't be a level. Weight in a distant band can pull a mark far out, and the centre too.", "Densities of states are of both spins, and are converged to about 5%, except beside narrow peaks and in dips. Those at the Fermi level are averaged over about 0.1 eV, so beside a steep edge they take in its tail.", "The rest of the states lies in shells that aren't named, such as most elements' outer s, or in no orbital, as between the atoms. Most metals' empty p shells aren't projected on, so their neighbours' counts and shares take in part of that weight.", "The d shell of La is wide enough to take in part of the neighbours' states, so its weight in the filled states and at the Fermi level can be too high.", "The f shell of La is empty in the free atom, so its count is mixed in from other states, and its weight in the filled states and at the Fermi level depends much on the projection.", "The remaining notes are on the crystal's structure and ground state.", "r²SCAN puts the magnetic metals Cr, Fe and Co too low in energy beside many of their compounds, so one that has been made can seem unstable, most of all where that element is among its competing phases.", "r²SCAN can give a metal moments that are too large, or that the real one lacks, and can choose the wrong order."], "structure": {"cell": {"a": 12.929, "b": 14.544, "c": 4.029}, "sites": [["La", "4g", 0.163, 0.1812, 0], ["Mg", "4g", 0.171, 0.4512, 0], ["Fe", "4g", 0.0319, 0.5886, 0], ["Fe", "4g", 0.1366, 0.8971, 0], ["Al", "2a", 0, 0, 0], ["Al", "2d", 0, 0.5, 0.5], ["Al", "4g", 0.0889, 0.7429, 0], ["Al", "4h", 0.0215, 0.866, 0.5], ["Al", "4h", 0.0496, 0.3229, 0.5], ["Al", "4h", 0.1549, 0.619, 0.5], ["Al", "4h", 0.1621, 0.0038, 0.5], ["Al", "4h", 0.2242, 0.8245, 0.5]], "relaxed_in": "r²SCAN", "starting_structure": "a calculated one from the Materials Project"}, "values": {"filled_shells": {"La 5d": {"electrons_per_atom": 2.5, "centre_eV": -2.53, "lower_mark_eV": -5.7, "upper_mark_eV": -0.7}, "La 4f": {"electrons_per_atom": 0.2, "centre_eV": -1.12, "lower_mark_eV": -3.6, "upper_mark_eV": -0.1}, "Fe 3d": {"electrons_per_atom": 7.1, "centre_eV": -1.94, "lower_mark_eV": -3.6, "upper_mark_eV": -0.6}, "Al 3p": {"electrons_per_atom": 2.2, "centre_eV": -3.36, "lower_mark_eV": -7.4, "upper_mark_eV": -0.8}}, "states_at_the_fermi_level_per_eV_per_atom": 0.4, "mean_states_per_eV_per_atom_in_ranges_from_the_fermi_level": {"−1.5 to 0 eV": 0.64, "−0.3 to 0 eV": 0.46, "0 to 0.3 eV": 0.37, "0 to 1.5 eV": 0.42}, "shares_at_the_fermi_level_percent": {"Fe 3d": 44, "Al 3p": 36, "La 5d": 6, "La 4f": 3, "the rest": 11}, "states_at_the_fermi_level_per_eV_per_atom_of_its_element": {"La 5d": 0.25, "La 4f": 0.14, "Fe 3d": 0.97, "Al 3p": 0.22}}, "ground_state": {"method": "r²SCAN", "program": "our DFT code", "energy_above_hull_meV_per_atom": 10, "magnetic_order": "antiferromagnetic"}, "notes_on_the_results": {"notes": ["Within 1.5 eV of the Fermi level the density of states, per eV and atom and averaged over about 0.1 eV, is highest (0.90) at −1.35 eV. Within 1.5 eV of the Fermi level it is lowest (0.21) at +0.60 eV."]}, "run_times": {"this_property": ["Our DFT code, r²SCAN single point with density of states (88 atoms, 45 k-points, 200-point k-mesh for the density of states, spin-polarised): 14 min on 16 vCPUs (AMD EPYC)."]}}